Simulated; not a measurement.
{"formula": "Li2HgGeO4", "space_group": "I-42m", "property": "relaxed structure and formation energy", "method": {"name": "r²SCAN", "program": "dft", "known_error": "On oxides and halides in our tests, it missed measured formation enthalpies by 0.07 eV per atom and volumes by 1% on average. Its competing phases and elements may have used any of our builds. Put on one zero, their energies agreed within 0.13 meV per atom in nine of ten, but about one magnetic run in fifty ended in another state."}, "notes": ["A learned potential took the relaxation's first steps, and DFT finished it. No distortion of lower symmetry was looked for, except any that an order of spins or orbitals brings, so the crystal may be unstable against one.", "The values with spin–orbit coupling rest on a further run, with no atom moved. All the others leave it out.", "The hull is built from a list of measured and predicted phases of these elements, in the same method. Most of those were relaxed by a learned potential and then loosely by DFT, which in a few left the potential's cell as it was.", "Our list of phases has no other structure of this formula, so none was compared.", "The gap in r²SCAN is typically 20 to 30% too narrow, by our tests."], "structure": {"cell": {"a": 4.802, "c": 8.149}, "sites": [["Li", "4d", 0, 0.5, 0.25], ["Hg", "2a", 0, 0, 0], ["Ge", "2b", 0, 0, 0.5], ["O", "8i", 0.2069, 0.2069, 0.3692]], "relaxed_in": "r²SCAN", "before_relaxation": {"source": "a calculated one, made by putting other elements into a structure from the Materials Project or the Crystallography Open Database and relaxing it with the learned potential PET-OMat", "space_group": "I-42m", "cell": {"a": 4.829, "c": 8.509}, "sites": [["Li", "4d", 0, 0.5, 0.25], ["Hg", "2a", 0, 0, 0], ["Ge", "2b", 0, 0, 0.5], ["O", "8i", 0.2066, 0.2066, 0.3709]]}}, "values": {"formation_energy_eV_per_atom": -1.68, "energy_above_hull_meV_per_atom": 20, "cohesive_energy_eV_per_atom": 4.04, "band_gap_eV": 1.54, "gap_is_direct": false, "least_direct_gap_eV": 2.03, "density_g_per_cm3": 6.2, "volume_Å3_per_atom": 11.75, "magnetic_order": "none", "formation_energy_with_spin_orbit_eV_per_atom": -1.679, "band_gap_with_spin_orbit_eV": 1.49, "least_direct_gap_with_spin_orbit_eV": 2.01, "dimensions_of_bonding": 3, "is_polar": false, "nearest_neighbours_Å": {"Ge–O": 1.76, "Li–O": 1.98, "Hg–O": 2.26}, "neighbours": {"Li": "4 O at 1.98 Å [LiO₄ tetrahedron, angles 104 to 121°]", "Hg": "4 O at 2.26 Å [HgO₄ tetrahedron, angles 103 to 124°]", "Ge": "4 O at 1.76 Å [GeO₄ tetrahedron]", "O": "1 Ge at 1.76 Å, 2 Li at 1.98 Å and 1 Hg at 2.26 Å"}, "shortest_distances_of_other_pairs_Å": {"Li–Hg": 3.15, "Li–Ge": 3.15, "Li–Li": 3.4, "Hg–Ge": 3.4}, "lowest_mixture_of_other_formulas": [{"formula": "Li2GeO3", "space_group": "C2/c", "share_of_atoms": 0.75, "formation_energy_eV_per_atom": -2.133, "structure_is_by_analogy": true}, {"formula": "HgO", "space_group": "Pnma", "share_of_atoms": 0.25, "formation_energy_eV_per_atom": -0.403, "structure_is_from": "the Materials Project"}], "energy_above_that_mixture_meV_per_atom": 20}, "notes_on_the_results": {"notes": ["Through its 4 O, Li shares corners with 4 Li (Li–O–Li 118°), 4 Hg and 4 Ge. Through its 4 O, Hg shares corners with 8 Li and 4 Ge. Through its 4 O, Ge shares corners with 8 Li and 4 Hg.", "The formation energy is relative to bcc Li, solid Hg, diamond Ge and O₂ molecules.", "The Li₂GeO₃ in the mixture lies 5 meV per atom below a measured form, which is in space group Cmc2_1 (COD 8103600).", "No moments survive from a start with parallel spins.", "The band gap is indirect, from a point near k = (0.63, 0, 0) to Γ. The least direct gap lies at Γ. Here k is in the reciprocal axes of the conventional cell."]}, "run_times": {"relaxation_and_ground_state": ["r²SCAN single point, 2 runs (8 atoms): 5 s (5×5×5 k-mesh, spin-polarised) and 10 s (432 k-points) on 4 vCPUs (Intel Xeon).", "r²SCAN relaxation (8 atoms, 5×5×5 k-mesh, 7 steps): 27 s on 4 vCPUs (AMD EPYC 7R43).", "r²SCAN single point with band energies, 2 runs (8 atoms, 5×5×5 k-mesh): 7 s (bands at 10 k-points) and 10 s (bands at 71 k-points) on 4 vCPUs (Intel Xeon).", "r²SCAN single point (8 atoms, 75 k-points): 8 s on 4 vCPUs (Intel Xeon).", "r²SCAN+SOC single point with band energies (8 atoms, 75 k-points, bands at 10 k-points): 14 s on 4 vCPUs (Intel Xeon).", "Together these used 5.4 vCPU-minutes."]}}